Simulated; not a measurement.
{"film": "fluorosilicate glass (SiOF) with 7% F", "guest": "V", "method": "Plane-wave PAW DFT in our DFT code, at Γ, in fixed periodic cells with one added atom of the guest. Many starts were proposed by a learned potential, and r²SCAN found every structure here, with a cutoff of 330 eV, coarse grids and a held total spin. Energies are single points at those structures, with a free spin and the program's search for lower electronic states, in r²SCAN, r²SCAN+rVV10 and PBEsol at 570 eV, and in HSE06 and DD-PBE0 at 510 eV. (The cutoffs are smooth, and the program's warnings quote their upper ends, 10% higher.) Another method may prefer another site, spin or path than r²SCAN's. DD-PBE0 is PBE0 with 1/ε∞ of exact exchange, here 0.48. A full shell with a wide gap was tested for a magnetic state only in r²SCAN. There is no spin–orbit coupling, and no thermal or zero-point term. A cell's highest filled and lowest empty Kohn–Sham levels are given where they lie at the guest, shifted for its images, which can put them outside the gap.", "cells": "The film is modelled by 5 periodic cells, with no surface, which were chosen from 12 for a low energy and a wide gap. Each was built from chosen groups, with no dangling bond, by Wooten, Winer and Weaire's bond switching on our own rough springs, at a chosen 2.1 g/cm³, so its chemistry is assumed, and a deposited film has more defects. The learned potential PET-MAD-S 1.6 then relaxed each, with or without a brief anneal, and kept whichever of 50 or more local disturbances lowered it, and r²SCAN+rVV10 relaxed it to zero stress. This record uses 3 of them.", "check_against_measurements": "We found no measured energy of solution or charge level to check these against. Ten ions' bonds in silica, two silicate glasses and As₂Se₃ were a mean of 3.7% from those in X-ray absorption, and mostly too long, which missed our mark of 3%. The measured ions have compensating charges nearby, which these lack, and six are in a glass of another composition.", "known_errors": "Cells scatter by a median 0.14 eV, and in 10 trials another seed's first search moved the stablest energy by a mean of 0.15 eV (each about 6% of a typical one), and at worst by 0.65 eV. In cells four times as large, 9 energies at charge +1 moved by a mean of 0.02 eV (about 1%), 16 at +2 by 0.10 eV (2%), and 10 at higher charges by 0.25 eV (5%), and at worst by 0.53 eV. About a tenth of charged sites have a potential that is centred away from the guest, and can be further off. VASP's r²SCAN, at the same structures, differed from 21 energies of solution by a mean of 0.04 eV (1.5%). A search twice as hard found a site over 0.1 eV lower for 16 of 81 charges, and ended that much higher for 3. Real films have rarer and deeper sites, and other defects, than a few small cells do, and their density may differ.", "film_alone": {"atoms_in_a_cell": {"Si": 36, "F": 8, "O": 68}, "density_g_per_cm3": 2.2, "r²SCAN_permittivity_at_Γ_as_a_median_of_three_cells": {"static": 3.58, "optical": 2.07}, "gap_at_Γ_eV": {"r²SCAN": 6.57, "r²SCAN+rVV10": 6.45, "PBEsol": 5.86, "HSE06": 7.68, "DD-PBE0": 10.86}}, "definitions": "An energy of solution is that of moving one atom from its own crystal (bcc V, relaxed in each semilocal method on a dense mesh), or from the vacuum, to the lowest site found in a cell. Any electrons go to or from the middle of that method's gap. A real contact sets another Fermi level, and each eV higher adds the charge × 1 eV, so a negative energy needn't mean that the metal dissolves. A charge is the whole cell's, and needn't be the guest's oxidation state. Its images are corrected by Kumagai and Oba's scheme. Charges from 0 to +3 were tried. A learned potential relaxed over 100 starts in a cell, in its voids and its bonds, and at each charge r²SCAN relaxed the lowest few and some others. The guest replaces no atom, so a slow reaction with the film could end lower. A charge has values only if r²SCAN leaves no loose electron, hole or spin in the film in at least half of the cells, though the film's own bonds may take up or give a pair of electrons. A level under 0 or over the gap lies in a band. Two of the film's atoms count as bonded up to 0.33 Å over their covalent radii's sum, unless both are Si, Ge, B or P and they share two or more N, O or C neighbours. A bond is listed as broken or made only if their distance also changes by over 0.5 Å, and a metal's contacts with metals, Si or Ge aren't listed.", "stablest_charge_at_mid-gap": {"r²SCAN": "+1", "r²SCAN+rVV10": "+2", "PBEsol": "+1", "HSE06": "+2", "DD-PBE0": "+2"}, "its_mean_energy_of_solution_eV": {"from_its_crystal": {"r²SCAN": 2.01, "r²SCAN+rVV10": 1.92, "PBEsol": 3.21}, "from_the_free_atom": {"r²SCAN": -2.64, "r²SCAN+rVV10": -2.99, "PBEsol": -2.76, "HSE06": -2.9, "DD-PBE0": -3.92}}, "references'_moments_μB": {"the_free_atom": 5.0}, "mean_charge_levels_over_the_valence_edge_eV": {"r²SCAN": {"+3/+2": -0.5, "+2/+1": 3.24, "+1/0": 3.99}, "r²SCAN+rVV10": {"+3/+2": -0.46, "+2/+1": 3.23, "+1/0": 3.98}, "PBEsol": {"+3/+2": -0.16, "+2/+1": 2.76, "+1/0": 3.51}, "HSE06": {"+3/+2": 0.16, "+2/+1": 4.12, "+1/0": 4.92}, "DD-PBE0": {"+3/+2": 1.65, "+2/+1": 6.28, "+1/0": 6.98}}, "methods_agree_on": {"the_stablest_charge": false, "the_sign_from_its_crystal": true, "the_sign_from_the_free_atom": true}, "by_charge": {"0": {"mean_from_its_crystal_eV": {"r²SCAN": 2.72, "r²SCAN+rVV10": 2.68, "PBEsol": 3.79}, "mean_from_the_free_atom_eV": {"r²SCAN": -1.93, "r²SCAN+rVV10": -2.23, "PBEsol": -2.19, "HSE06": -1.54, "DD-PBE0": -1.52}, "r²SCAN_lowest_sites": {"cell 1": {"from_its_crystal_eV": 3.0, "film's_bonds_changed": {"broken": {"Si–F": 1}}, "neighbours_Å": "F 1.90, O 2.13, O 2.17, O 2.18, F 2.21, F 2.32", "guest's_Bader_charge_e": 1.57, "cell's_moment_μB": 3.0, "guest's_Hirshfeld_moment_μB": 2.68, "highest_filled_level": {"over_the_film's_valence_edge_eV": 4.22, "share_on_the_guest": 0.83}, "atoms_within_3.6_Å_of_the_guest_xyz": "F 0.14 0.69 1.77; O -1.29 -1.70 -0.09; O -0.21 -0.69 -2.05; O -1.94 0.57 -0.80; F 1.41 1.64 -0.43; F 1.61 -1.53 0.68; Si -1.92 -1.00 -1.61; Si -1.82 -2.47 1.22; Si 0.81 -1.72 -2.77; Si 2.61 2.14 0.52; O 1.61 -2.58 -1.65; Si 2.30 -2.66 -0.22; O -2.22 -1.42 2.35; Si -2.84 1.90 -1.07"}, "cell 2": {"from_its_crystal_eV": 2.71, "film's_bonds_changed": {"broken": {"Si–O": 1}}, "neighbours_Å": "O 1.95, F 2.16, O 2.24, O 2.35, Si 2.49", "guest's_Bader_charge_e": 1.34, "cell's_moment_μB": 3.0, "guest's_Hirshfeld_moment_μB": 2.67, "highest_filled_level": {"over_the_film's_valence_edge_eV": 4.03, "share_on_the_guest": 0.82}, "lowest_empty_level": {"over_the_film's_valence_edge_eV": 6.37, "share_on_the_guest": 0.44}, "atoms_within_3.6_Å_of_the_guest_xyz": "O -1.83 -0.61 0.27; F -0.46 1.93 0.86; O 1.13 -1.93 -0.10; O 0.36 -0.99 2.10; Si -0.75 0.66 -2.28; Si 0.75 -2.43 1.42; O 2.97 0.12 1.00; O 2.77 -0.45 -1.52; Si 2.14 -1.93 -1.41; Si -1.31 1.99 2.23; Si -3.06 -0.16 1.13; O 2.55 2.02 -0.71; O -2.34 0.17 -2.53; Si 3.36 0.65 -0.50; O -0.87 2.31 -2.49; O -0.41 1.19 3.30; O -2.70 1.25 1.96; Si -0.10 -0.38 3.56"}, "cell 3": {"from_its_crystal_eV": 2.44, "film's_bonds_changed": {"broken": {"Si–O": 1}}, "neighbours_Å": "O 1.94, O 2.19, F 2.22, O 2.44, Si 2.48", "guest's_Bader_charge_e": 1.32, "cell's_moment_μB": 3.0, "guest's_Hirshfeld_moment_μB": 2.72, "highest_filled_level": {"over_the_film's_valence_edge_eV": 3.96, "share_on_the_guest": 0.82}, "lowest_empty_level": {"over_the_film's_valence_edge_eV": 5.72, "share_on_the_guest": 0.75}, "atoms_within_3.6_Å_of_the_guest_xyz": "O 1.80 0.73 0.08; O -0.92 1.88 -0.63; F -1.96 -1.00 -0.30; O -0.32 0.19 -2.41; Si 0.34 0.17 2.45; Si -0.82 1.74 -2.28; Si 2.33 2.18 0.37; Si -0.47 3.26 0.20; O 1.67 -0.76 2.77; F 0.82 1.68 2.84; O 1.11 3.30 0.33"}}}, "+1": {"mean_from_its_crystal_eV": {"r²SCAN": 2.01, "r²SCAN+rVV10": 1.92, "PBEsol": 3.21}, "mean_from_the_free_atom_eV": {"r²SCAN": -2.64, "r²SCAN+rVV10": -2.99, "PBEsol": -2.76, "HSE06": -2.62, "DD-PBE0": -3.07}, "r²SCAN_lowest_sites": {"cell 1": {"from_its_crystal_eV": 1.96, "charge_correction_in_that_eV": 0.44, "film's_bonds_changed": "none", "neighbours_Å": "O 2.20, O 2.20, O 2.26, O 2.31", "guest's_Bader_charge_e": 0.93, "cell's_moment_μB": 4.0, "guest's_Hirshfeld_moment_μB": 3.53, "highest_filled_level": {"over_the_film's_valence_edge_eV": 3.42, "share_on_the_guest": 0.84}, "atoms_within_3.6_Å_of_the_guest_xyz": "O 0.89 -1.32 1.51; O -1.54 -0.85 -1.32; O 1.58 1.08 1.20; O -0.71 1.53 -1.57; Si 1.76 -0.13 2.28; Si -1.55 0.40 -2.41; Si -0.40 3.04 -0.95; Si 2.34 2.20 0.24; O 1.13 3.05 -0.43; O 1.60 0.53 -2.88; O -1.44 3.17 0.25; Si -2.48 -2.20 -1.20; O 3.13 1.39 -0.90; Si 1.33 -2.94 1.50"}, "cell 2": {"from_its_crystal_eV": 2.0, "charge_correction_in_that_eV": 0.44, "film's_bonds_changed": "none", "neighbours_Å": "O 2.20, O 2.21, O 2.24", "guest's_Bader_charge_e": 0.96, "cell's_moment_μB": 4.0, "guest's_Hirshfeld_moment_μB": 3.6, "highest_filled_level": {"over_the_film's_valence_edge_eV": 3.59, "share_on_the_guest": 0.79}, "lowest_empty_level": {"over_the_film's_valence_edge_eV": 4.94, "share_on_the_guest": 0.75}, "atoms_within_3.6_Å_of_the_guest_xyz": "O -0.95 -1.80 0.82; O 1.97 0.21 0.98; O -2.15 -0.18 -0.60; F 0.21 -0.02 2.80; Si -2.50 -1.41 0.41; F 1.81 -1.93 -1.34; Si 1.76 0.24 2.63; O -1.55 1.20 -2.66; Si 3.37 0.44 0.13; Si -2.82 0.71 -1.82; O 3.00 1.03 -1.31; Si -0.48 -3.11 1.72"}, "cell 3": {"from_its_crystal_eV": 2.08, "charge_correction_in_that_eV": 0.45, "film's_bonds_changed": "none", "neighbours_Å": "F 2.12, O 2.23, O 2.30, O 2.42, F 2.54", "guest's_Bader_charge_e": 0.97, "cell's_moment_μB": 4.0, "guest's_Hirshfeld_moment_μB": 3.56, "highest_filled_level": {"over_the_film's_valence_edge_eV": 3.91, "share_on_the_guest": 0.79}, "atoms_within_3.6_Å_of_the_guest_xyz": "F -1.14 0.77 1.62; O 0.70 -1.08 -1.82; O -1.52 -1.57 -0.73; O 1.50 1.84 0.49; F -1.08 1.34 -1.86; Si -0.57 -2.12 -1.96; O 2.65 0.65 -1.51; Si 2.31 -0.81 -2.10; Si 2.99 1.47 -0.15; Si -0.87 1.50 3.05; O -3.45 -0.45 0.61; Si -3.09 -1.77 -0.24; Si 1.07 3.08 1.48"}}}, "+2": {"mean_from_its_crystal_eV": {"r²SCAN": 2.06, "r²SCAN+rVV10": 1.92, "PBEsol": 3.38}, "mean_from_the_free_atom_eV": {"r²SCAN": -2.59, "r²SCAN+rVV10": -2.99, "PBEsol": -2.59, "HSE06": -2.9, "DD-PBE0": -3.92}, "r²SCAN_lowest_sites": {"cell 1": {"from_its_crystal_eV": 1.93, "charge_correction_in_that_eV": 1.74, "film's_bonds_changed": "none", "neighbours_Å": "O 2.10, O 2.10, O 2.13, O 2.28, F 2.30", "guest's_Bader_charge_e": 1.6, "cell's_moment_μB": 3.0, "guest's_Hirshfeld_moment_μB": 2.77, "highest_filled_level": {"over_the_film's_valence_edge_eV": -0.09, "share_on_the_guest": 0.88}, "lowest_empty_level": {"over_the_film's_valence_edge_eV": 2.48, "share_on_the_guest": 0.85}, "atoms_within_3.6_Å_of_the_guest_xyz": "O -0.90 -1.47 1.20; O -1.29 1.63 -0.31; O 1.16 -1.78 -0.13; O -1.33 -0.34 -1.82; F 1.17 0.49 1.92; Si 0.06 -2.75 0.69; Si -1.94 1.21 -1.79; Si 2.84 -1.85 -0.38; Si -1.91 -1.32 2.52; Si -1.93 2.75 0.78; O 3.19 -0.75 -1.48"}, "cell 2": {"from_its_crystal_eV": 2.16, "charge_correction_in_that_eV": 1.77, "film's_bonds_changed": "none", "neighbours_Å": "O 2.09, F 2.15, O 2.20, O 2.22, O 2.46, O 2.61, F 2.67", "guest's_Bader_charge_e": 1.59, "cell's_moment_μB": 3.0, "guest's_Hirshfeld_moment_μB": 2.74, "highest_filled_level": {"over_the_film's_valence_edge_eV": 0.1, "share_on_the_guest": 0.88}, "lowest_empty_level": {"over_the_film's_valence_edge_eV": 2.79, "share_on_the_guest": 0.84}, "atoms_within_3.6_Å_of_the_guest_xyz": "O -0.56 -1.27 1.57; F -0.87 1.81 0.75; O 2.14 -0.15 0.49; O 0.47 -2.11 -0.51; O 1.52 1.53 -1.19; O -2.52 -0.13 -0.66; F -0.89 -0.46 -2.47; Si 2.61 0.31 -1.04; Si -0.12 -2.75 0.90; O 2.14 -0.87 -2.02; Si -2.34 0.20 -2.27; Si 1.46 -2.34 -1.85; Si -1.97 1.83 1.97; Si -0.93 -0.74 3.14; O -1.25 0.84 3.01"}, "cell 3": {"from_its_crystal_eV": 2.09, "charge_correction_in_that_eV": 1.79, "film's_bonds_changed": "none", "neighbours_Å": "O 2.10, F 2.15, F 2.17, O 2.19, O 2.22, F 2.35", "guest's_Bader_charge_e": 1.61, "cell's_moment_μB": 3.0, "guest's_Hirshfeld_moment_μB": 2.75, "highest_filled_level": {"over_the_film's_valence_edge_eV": -0.0, "share_on_the_guest": 0.88}, "lowest_empty_level": {"over_the_film's_valence_edge_eV": 2.98, "share_on_the_guest": 0.84}, "atoms_within_3.6_Å_of_the_guest_xyz": "O 1.12 1.67 -0.60; F 1.57 -1.22 -0.80; F -1.63 1.37 0.37; O 1.07 0.80 1.74; O -0.35 -0.51 -2.13; F -0.41 -2.27 0.48; Si 1.78 2.04 0.90; Si 0.81 -1.69 -2.18; O -2.72 -0.82 -1.32; Si -1.92 -0.63 -2.69; Si 1.62 2.11 -2.15; Si 1.29 0.06 3.24; O 0.05 -3.06 -1.89"}}}, "+3": {"mean_from_its_crystal_eV": {"r²SCAN": 5.84, "r²SCAN+rVV10": 5.6, "PBEsol": 6.47}, "mean_from_the_free_atom_eV": {"r²SCAN": 1.19, "r²SCAN+rVV10": 0.69, "PBEsol": 0.5, "HSE06": 0.79, "DD-PBE0": -0.13}, "r²SCAN_lowest_sites": {"cell 1": {"from_its_crystal_eV": 6.0, "charge_correction_in_that_eV": 3.97, "film's_bonds_changed": "none", "neighbours_Å": "O 1.96, O 2.06, O 2.06, O 2.07, O 2.16, O 2.17", "guest's_Bader_charge_e": 1.98, "cell's_moment_μB": 2.0, "guest's_Hirshfeld_moment_μB": 1.84, "lowest_empty_level": {"over_the_film's_valence_edge_eV": -1.28, "share_on_the_guest": 0.81}, "atoms_within_3.6_Å_of_the_guest_xyz": "O -0.43 1.23 -1.46; O 1.90 0.51 0.61; O -0.25 1.41 1.48; O -1.26 -1.58 -0.47; O 0.64 -0.93 -1.84; O -0.32 -1.31 1.70; Si 1.35 1.28 2.03; Si 0.46 0.48 -2.74; Si -0.33 -2.29 -1.69; Si -1.59 -2.19 1.07; Si -1.65 2.45 -1.67; O 1.32 0.15 3.17; Si 0.48 -1.23 3.19; Si -1.61 1.84 2.45; O -2.83 2.08 -0.66"}, "cell 2": {"from_its_crystal_eV": 5.93, "charge_correction_in_that_eV": 4.06, "film's_bonds_changed": "none", "neighbours_Å": "F 1.98, O 2.04, O 2.07, O 2.09, O 2.09, O 2.14", "guest's_Bader_charge_e": 1.99, "cell's_moment_μB": 2.0, "guest's_Hirshfeld_moment_μB": 1.88, "lowest_empty_level": {"over_the_film's_valence_edge_eV": -0.59, "share_on_the_guest": 0.74}, "atoms_within_3.6_Å_of_the_guest_xyz": "F -1.35 -1.22 -0.80; O 0.55 0.89 -1.75; O -1.29 0.46 1.55; O -1.31 1.52 -0.57; O 0.54 -1.70 1.09; O 1.52 -1.11 -1.01; Si 1.36 -0.37 -2.49; Si -2.38 1.46 0.70; Si 1.51 -2.48 -0.07; Si -0.70 1.99 -2.06; Si -0.53 -2.50 2.16; Si -2.34 -2.51 -0.27; O -1.85 -2.69 1.25; Si -1.40 0.04 3.21"}, "cell 3": {"from_its_crystal_eV": 5.59, "charge_correction_in_that_eV": 3.81, "film's_bonds_changed": "none", "neighbours_Å": "O 2.07, O 2.09, O 2.17, O 2.19, O 2.19, O 2.22, O 2.24", "guest's_Bader_charge_e": 1.99, "cell's_moment_μB": 2.0, "guest's_Hirshfeld_moment_μB": 1.86, "lowest_empty_level": {"over_the_film's_valence_edge_eV": -0.69, "share_on_the_guest": 0.79}, "atoms_within_3.6_Å_of_the_guest_xyz": "O 1.47 -1.45 0.00; O -0.72 -1.81 0.75; O 1.93 0.89 0.42; O 0.63 0.80 -1.94; O -1.66 1.41 0.25; O -1.27 -0.61 -1.72; O -0.54 0.44 2.13; Si 2.80 -0.45 -0.12; Si -2.13 0.76 1.72; Si -0.89 0.72 -2.66; Si 0.70 -2.72 0.82; O -2.89 -0.61 1.41; Si -2.41 -2.06 0.86; O 0.95 3.29 0.58; O -1.82 1.94 -2.24; Si 2.06 0.40 -2.77; Si -2.14 2.63 -0.81; O 3.08 -0.17 -1.66; Si 2.35 2.52 0.69"}}}}, "run_times": ["the guest's starting places, by geometry alone, 3 runs: 11 to 14 s each on 4 vCPUs (AMD EPYC 9755).", "relaxations with a learned potential, and not DFT, 24 runs (113 atoms): 6 to 44 s each on one shared H100.", "relaxations at each charge, in r²SCAN at the searches' cutoff, in our DFT code, 3 runs (113 atoms): 216 to 268 s each on one H100.", "single points in r²SCAN, then r²SCAN+rVV10, then PBEsol, with the search for lower states, in our DFT code, 15 runs (112 to 113 atoms): 63 to 295 s each on 8 vCPUs (AMD EPYC, AMD EPYC 9755).", "single points in HSE06, then DD-PBE0, with the search for lower states, in our DFT code, 3 runs (112 atoms): 13 to 17 s each on one H200.", "single points in HSE06, then DD-PBE0, with the search for lower states, in our DFT code, 12 runs (113 atoms): 29 to 51 s each on one H100.", "relaxations of the film with the guest taken out, in r²SCAN at the searches' cutoff, in our DFT code, 3 runs (112 atoms): 315 to 439 s each on 4 vCPUs (AMD EPYC 9755).", "single points in r²SCAN, with the search for lower states, in our DFT code (112 atoms): 63 s on 8 vCPUs (AMD EPYC 9755).", "the free atom in r²SCAN, in our DFT code (1 atoms): 92 s on 8 vCPUs (AMD EPYC).", "the free atom in r²SCAN+rVV10, in our DFT code (1 atoms): 97 s on 8 vCPUs (AMD EPYC).", "the free atom in PBEsol, in our DFT code (1 atoms): 85 s on 8 vCPUs (AMD EPYC).", "the free atom in HSE06, in our DFT code (1 atoms): 114 s on 8 vCPUs (AMD EPYC).", "the free atom in DD-PBE0, in our DFT code (1 atoms): 531 s on 8 vCPUs (AMD EPYC 9755).", "the guest's own crystal, relaxed in r²SCAN, in our DFT code (1 atoms): 15 s on 8 vCPUs (AMD EPYC).", "the guest's own crystal, relaxed in r²SCAN+rVV10, in our DFT code (1 atoms): 14 s on 8 vCPUs (AMD EPYC).", "the guest's own crystal, relaxed in PBEsol, in our DFT code (1 atoms): 9 s on 8 vCPUs (AMD EPYC)."]}